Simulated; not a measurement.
{"formula": "Sc2Rh5B2Sb", "space_group": "P4/mbm", "property": "optical response and colour of a metal", "method": {"name": "r²SCAN", "program": "dft", "known_error": "In our tests on 21 metals, its reflectance near 633 nm missed the measured one by 4 percentage points in the median, but by 19 to 28 in copper, TiN and AuAl₂, and in an earlier test by 38 in VN."}, "notes": ["The spectrum is that of independent particles, without local fields or spin–orbit coupling. The free electrons' damping isn't calculated, but taken as 0.1 eV. The transitions between bands are smeared by 0.1 eV, and their lifetimes, which would smooth peaks and dips, are left out.", "A reflectance is a flat surface's at normal incidence, and the colour is that of its mirror reflection in daylight. They and ε are means over polarisations. The film is free-standing and has that mean ε, and the sunlight is AM1.5G. The sphere is far smaller than the wavelength, and a value for a range is a mean over photon energy.", "The lowest plasmon is taken as the first energy at which ε₁ rises through zero with an ε₂ under 2, or under 5 if that zero is sharp. The strongest peak of energy loss can lie far higher. Over 8 eV ε₁ often grazes zero, so the plasmon can be many eV wide, and another zero could have counted. Its energy hasn't been tested against measurement."], "values": {"unscreened_plasma_energy_of_free_electrons_eV": 3.7, "least_unscreened_plasma_energy_over_polarisations_eV": 2.04, "polarisation_of_plasmon_and_onset": "along c", "lowest_plasmon_eV": 13.13, "interband_onset_eV": null, "reflectance_percent": {"450 nm": 46, "550 nm": 49, "633 nm": 48, "650 nm": 49}, "permittivity_at_633_nm": {"ε1": 6.6, "ε2": 18}, "interband_ε2": {"0.5 eV": 47, "0.75 eV": 29, "1 eV": 24, "1.25 eV": 24, "1.5 eV": 20, "2 eV": 18, "3 eV": 16, "5 eV": 12}, "colour_CIELAB": {"L*": 75, "a*": -1, "b*": 2, "C*": 2}, "sunlight_absorbed_by_an_opaque_piece_percent": 47, "daylight_through_a_10_nm_film_percent": 25, "width_of_hyperbolic_range_eV": 0.0, "absorption_of_a_small_sphere_in_water_um2_per_um3": {"400 to 700 nm": 13, "700 to 1350 nm": 5.3}, "mean_interband_ε2_from_800_to_2500_nm": 27}, "structure": {"cell": {"a": 9.246, "c": 3.243}, "sites": [["Sc", "4g", 0.1738, 0.6738, 0], ["Rh", "2c", 0, 0.5, 0.5], ["Rh", "8j", 0.0724, 0.2217, 0.5], ["B", "4g", 0.3784, 0.8784, 0], ["Sb", "2a", 0, 0, 0]], "relaxed_in": "r²SCAN", "starting_structure": "a calculated one from the Alexandria database"}, "ground_state": {"method": "r²SCAN", "program": "dft", "energy_above_hull_meV_per_atom": 0, "magnetic_order": "none"}, "notes_on_the_results": {"notes": ["The free electrons' plasma energy is 3.70 eV (2.0 across c and 5.7 along c). The plasmon is given for light polarised along c, where the crystal conducts best. That polarisation's ε₁ first rises through zero at 1.80 eV, but with an ε₂ of 15 that is too damped to count as a plasmon. The lowest zero that is sharp, or has little loss, is the plasmon at 13.13 eV.", "For light polarised along c, the ε₂ of the transitions between bands is already over 1 at 0.3 eV, the lowest energy that is looked at, so no onset is given. A clear window, in which it stays under 1 just above the plasmon, is looked for only where the plasmon lies under 5 eV.", "The absorption of a small sphere of it in water has no strong, clear peak between 0.5 and 5 eV, but rises to 43 μm² per μm³ by 5 eV. The sphere's plasmon needs ε₁ near −3.5 and a small ε₂.", "From 0.3 eV, the lowest energy that is looked at, to 1.80 eV, ε₁ is negative for one polarisation and positive for another, and that is the widest of several such stretches. But to count as hyperbolic it has to be larger in size than ε₂ in both, and no such range is 0.05 eV wide. Within that stretch it comes nearest at 1.04 eV, where ε is 15 + 25i across c and −19 + 26i along c."]}, "run_times": {"this_property": ["r²SCAN single point with independent-particle optics (20 atoms, 224 k-points, 112-point k-mesh for the optics, 289 bands, k·p interpolation between the k-points): 6.5 min on 4 vCPUs (Intel Xeon)."]}}